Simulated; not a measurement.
{"material": "amorphous Ta₂O₅", "defect": "Ga in place of Ta", "method": "These results are calculated by density functional theory, in the hybrid HSE06 unless a key names another functional. The film is modelled by 6 periodic cells, with no surface, which were chosen from 8 for a low energy and a wide gap. First the learned potential PET-MAD-S 1.6 quenched them from the melt at about 70 K/ps, with springs to keep hot anions from pairing. r²SCAN then aged each by keeping whichever of over 100 local disturbances lowered it, and r²SCAN+rVV10 relaxed it to zero stress. Plain r²SCAN then relaxed its atoms once more. Each site is a random Ta atom of a cell. The film only relaxes about the defect, and isn't melted or annealed with it, so an impurity that was there during growth may be bonded otherwise. Our plane-wave PAW DFT code relaxed each charge at fixed volume and spin, first in r²SCAN (500 eV) from distorted starts and from the neighbouring charges' structures, and then in HSE06 (450 eV) from the best of those, at Γ. Spin–orbit coupling and zero-point motion are left out. Charged cells have Kumagai and Oba's correction, and vertical levels that of Gake et al., both in our own code, with the film's dielectric constants from perturbation theory in r²SCAN, at Γ in one to three of its cells.", "known_error": "In our tests, mostly on vacancies, H and main-group guests in oxides and nitrides, a site's thermodynamic level in HSE06 moved by 0.05 eV in VASP at the same structures (root mean square), by 0.2 in a cell four times as large, and by 0.2 with 60% more starts, which moved a mean of six sites by 0.1. Most hardly moved, and a few by 1 eV or more. Those starts moved HSE06's vertical levels by 0.4 eV, and formation energies in both HSE06 and r²SCAN by 0.2, apart from two sites in Si₃N₄. Where we compared them, HSE06's gaps of such cells lay from about 1.5 eV under measured ones (SiO₂ and AlN) to about 1 over (Nb₂O₅), so whether a level near an edge is in a real film's gap isn't settled.", "check_against_measurements": "In HSE06, eleven vertical levels in amorphous oxides were 0.9 eV from measured absorption, photoemission and detrapping energies (root mean square), which misses our bar of 0.6, though an absorption also has the attraction that these leave out. The error in a change was 1.2 eV, against 2.1 for predicting none. HSE06's thermodynamic levels in two silicate glasses failed against redox potentials in melts: under 80% of pairs were in order, and changes were worse than predicting none. A melt compensates each charge and these cells don't, and the errors follow the defect's charge, by about 1 eV for each unit.", "definitions": "A level is the Fermi level at which two relaxed charges are equal in energy, whatever barrier lies between them. A vertical level keeps the atoms of its first charge, and has no attraction between electron and hole. Each method's edges are its own highest filled and lowest empty levels of the same cell with nothing added. They can be tail states, and they and the film's own traps can lie on the miscoordinated atoms that a fast quench leaves. U is the level at which a charge gains an electron less that at which it loses one. It is given only at sites where every carrier is on or beside the defect, and the spin on the Ga changes in both steps with no bond between anions made or broken, so its mean needn't be the difference of the mean levels. A carrier counts as spread if under about half of it lies in a sphere of 15 atoms' volume. So small a cell can't hold a shallow, hydrogen-like state. A state with no unpaired electron is spin-restricted. Each method has its own state of each charge, which is the lowest that it found, except that one with a spread carrier has to be 0.7 eV lower to count, and one with a carrier trapped elsewhere 0.5 eV. Charges that weren't tried can be lower, as the film itself can trap further carriers. A bond is any contact within 0.45 Å of the covalent radii's sum that no third atom bridges at over 80°. Formation energies have the Fermi level at the method's own valence edge, and exchange atoms with α-Ga and bcc Ta. They leave out what the glass itself gained, where undoing the defect shows a gain. If the Ga held all the change, its formal valence would be the charge plus 5. An atom's spin or share is that in its Voronoi cell.", "charges_tried": ["0", "−1", "−2", "−3", "−4"], "site": "3 of 6", "place_angstrom": [6.03, 9.7, 3.36], "bonds_of_the_Ta_that_was_there_in_r2scan": "O at 1.89, O at 1.91, O at 1.94, O at 1.95, O at 2.08, O at 2.14 Å", "the_host_cells_atoms_by_number_of_bonds_in_r2scan": {"O": {"2": 53, "3": 22}, "Ta": {"5": 11, "6": 16, "7": 3}}, "structure_before_relaxing_made_from_the_r2scan_host": {"lattice_angstrom": [[11.624, -0.407, 0.183], [-0.397, 11.579, -0.076], [0.184, -0.077, 10.814]], "positions_angstrom": {"O1": [2.91, 5.74, 5.23], "O2": [9.47, 3.87, 9.41], "O3": [9.46, 6.57, 5.04], "O4": [4.05, 11.35, 11.11], "O5": [1.87, 8.79, 4.01], "O6": [4.8, 4.68, 3.79], "O7": [8.58, 9.22, 6.25], "O8": [9.9, 10.97, 2.96], "O9": [0.18, 5.49, 5.6], "O10": [2.19, 9.93, 1.69], "O11": [-0.23, 8.32, 6.18], "O12": [9.39, 3.57, 1.46], "O13": [-0.16, 4.14, 3.32], "O14": [2.23, 11.22, 5.72], "O15": [3.24, 1.93, 1.43], "O16": [4.48, 6.99, 6.96], "O17": [4.44, 8.81, 9.88], "O18": [5.48, 8.97, 5.09], "O19": [1.56, 3.87, 1.14], "O20": [4.92, 6.21, 9.63], "O21": [5.24, 0.93, 8.6], "O22": [9.74, 9.31, 0.92], "O23": [8.48, 1.84, 3.33], "O24": [10.16, 2.31, 7.24], "O25": [7.59, 8.34, 3.46], "O26": [4.18, 1.59, 3.75], "O27": [10.09, -0.37, 7.92], "O28": [4.41, 3.44, 9.27], "O29": [1.49, 6.33, 2.96], "O30": [11.2, 1.51, 1.53], "O31": [-0.09, 6.08, 8.19], "O32": [5.13, 4.33, 6.66], "O33": [-0.27, 8.4, 2.58], "O34": [5.94, 2.55, 2.35], "O35": [7.23, 10.84, 2.43], "O36": [6.73, 3.68, 8.77], "O37": [1.76, 13.21, -1.05], "O38": [2.32, 7.27, 9.05], "O39": [6.88, 7.98, 7.79], "O40": [6.9, 8.16, 10.64], "O41": [7.65, 4.67, 3.51], "O42": [7.25, 4.02, 0.59], "O43": [9.58, 0.05, 10.85], "O44": [4.47, 10.83, 3.06], "O45": [11.07, 4.9, 0.4], "O46": [9.02, 6.4, 2.07], "O47": [0.69, 7.58, 11.17], "O48": [9.08, 4.74, 6.98], "O49": [2.39, 8.75, 6.8], "O50": [6.99, 10.84, 4.9], "O51": [8.37, 1.56, 9.04], "O52": [4.29, 4.05, 0.85], "O53": [3.9, 2.04, 6.41], "O54": [9.53, 7.35, 7.84], "O55": [-0.35, 10.74, 5.89], "O56": [5.95, 5.96, 11.87], "O57": [0.88, 0.93, 7.91], "O58": [3.18, -1.08, 8.9], "O59": [7.08, 11.04, 7.51], "O60": [3.07, 7.34, 1.13], "O61": [5.25, 8.53, 2.11], "O62": [0.72, -0.31, 0.19], "O63": [7.61, 5.75, 9.79], "O64": [0.04, 9.92, 8.49], "O65": [0.96, 2.04, 5.49], "O66": [4.92, 9.73, 7.63], "O67": [6.52, 6.42, 5.03], "O68": [2.02, 0.41, 3.39], "O69": [6.92, -0.78, 10.13], "O70": [1.96, 4.55, 9.61], "O71": [7.03, 2.34, 6.74], "O72": [9.84, 0.5, 5.37], "O73": [8.9, 9.35, 9.11], "O74": [9.72, 6.78, 10.38], "O75": [2.49, 3.43, 3.85], "Ta76": [10.29, 7.63, 1.27], "Ta77": [10.3, 11.22, 1.13], "Ta78": [0.98, 6.12, 9.67], "Ta79": [8.75, 0.09, 3.91], "Ta80": [5.81, 4.73, 10.26], "Ta81": [4.82, 5.68, 5.52], "Ta82": [10.14, 9.24, 7.38], "Ta83": [10.43, 6.03, 6.7], "Ta84": [1.26, 9.54, 5.57], "Ta85": [11.37, 3.35, 1.74], "Ta86": [1.44, 5.05, 4.26], "Ta87": [9.15, 4.9, 10.83], "Ta88": [5.32, 2.56, 7.62], "Ta89": [5.12, -0.74, 9.55], "Ta90": [1.64, 8.18, 2.1], "Ta91": [2.95, 3.08, 10.59], "Ta92": [7.98, 7.63, 9.27], "Ta93": [4.91, 7.6, 0.51], "Ta94": [8.53, -0.27, 9.2], "Ta95": [7.65, 3.27, 2.39], "Ta96": [1.54, -0.26, 9.19], "Ta97": [6.67, 9.5, 6.53], "Ta98": [4.18, 3.25, 2.73], "Ta99": [2.67, 1.37, 5.02], "Ta100": [3.47, 0.06, 2.2], "Ta101": [11.16, 0.83, 6.7], "Ta102": [8.04, 6.6, 3.88], "Ta103": [8.47, 3.08, 7.84], "Ta104": [3.69, 8.22, 8.07], "Ga105": [6.03, 9.7, 3.36]}}, "gap_in_hse06_ev": 4.79, "gap_in_r2scan_ev": 3.71, "levels": [{"charges": "0/−1", "above_valence_edge_in_hse06_ev": 1.6, "below_conduction_edge_in_hse06_ev": 3.19, "above_valence_edge_in_r2scan_ev": 0.72, "notes_on_hse06": ["Here the spin changes on the atoms beside the Ga, and hardly on the Ga itself."]}, {"charges": "−1/−2", "above_valence_edge_in_hse06_ev": 0.95, "below_conduction_edge_in_hse06_ev": 3.84, "above_valence_edge_in_r2scan_ev": 0.26, "notes_on_hse06": ["Here the spin changes on the atoms beside the Ga, and hardly on the Ga itself."]}, {"charges": "−2/−3", "above_valence_edge_in_hse06_ev": 4.67, "below_conduction_edge_in_hse06_ev": 0.12, "above_valence_edge_in_r2scan_ev": 3.78, "notes_on_hse06": ["Here a carrier lies mainly on the film's atoms beyond the defect's first neighbours at charge −3, in a trap that the film has anyway or that the defect made."]}, {"charges": "−3/−4", "above_valence_edge_in_hse06_ev": 4.85, "below_conduction_edge_in_hse06_ev": -0.05, "above_valence_edge_in_r2scan_ev": 3.97, "notes_on_hse06": ["Here it lies above the conduction edge, so charge −4 is at best metastable.", "Here a carrier lies mainly on the film's atoms beyond the defect's first neighbours at charge −3, in a trap that the film has anyway or that the defect made."]}, {"charges": "0/−2", "above_valence_edge_in_hse06_ev": 1.28, "below_conduction_edge_in_hse06_ev": 3.51, "above_valence_edge_in_r2scan_ev": 0.49}], "vertical_levels": [{"from_charge": "−1", "to_charge": "−2", "above_valence_edge_in_hse06_ev": 2.72, "below_conduction_edge_in_hse06_ev": 2.07}, {"from_charge": "−4", "to_charge": "−3", "above_valence_edge_in_hse06_ev": 2.18, "below_conduction_edge_in_hse06_ev": 2.61}], "states_in_hse06": [{"charge": "0", "unpaired_electrons": 0, "carriers": "on or beside the defect", "lowest_of_the_charges_tried_at_fermi_levels": "below 1.28 eV", "formation_energy_in_r2scan_ev": 7.04, "bonds_of_the_added_Ga": "O at 1.78, O at 1.79, O at 1.81, O at 1.87 Å", "new_bonds_between_anions": ["O35–O50 at 1.46 Å"], "other_minima": [{"uncorrected_energy_over_this_in_hse06_ev": -0.4, "unpaired_electrons": 0, "carriers": "some trapped elsewhere in the film"}, {"uncorrected_energy_over_this_in_hse06_ev": 0.23, "unpaired_electrons": 0}], "unpaired_electrons_tried_in_either_method": [0, 2], "starts": {"HSE06": 3, "r²SCAN": 31}, "largest_force_ev_per_angstrom": 0.029, "relaxed_positions_of_atoms_that_moved_over_0.15_angstrom": {"O1": [2.93, 5.57, 5.13], "O3": [9.47, 6.44, 5.13], "O4": [3.98, 11.2, 11.06], "O5": [1.71, 8.8, 3.99], "O6": [4.91, 4.74, 3.61], "O8": [9.54, 10.39, 2.56], "O10": [1.68, 10.0, 1.6], "O12": [9.21, 3.3, 1.3], "O13": [-0.18, 4.15, 3.15], "O14": [2.39, 11.07, 5.71], "O16": [4.6, 6.9, 6.8], "O18": [5.67, 9.24, 5.1], "O19": [1.04, 2.95, 0.67], "O20": [4.9, 6.31, 9.41], "O22": [10.12, 9.24, 0.46], "O25": [8.24, 8.09, 3.05], "O26": [4.19, 1.97, 4.06], "O27": [10.06, -0.34, 7.68], "O30": [10.64, 1.16, 2.11], "O32": [5.19, 4.24, 6.47], "O33": [-0.52, 8.26, 2.47], "O34": [5.93, 2.42, 2.25], "O35": [6.95, 11.13, 3.44], "O37": [2.16, 13.18, -1.33], "O38": [2.32, 7.11, 8.95], "O39": [6.96, 7.82, 7.81], "O40": [7.04, 8.25, 10.65], "O41": [7.65, 4.5, 3.73], "O42": [7.15, 4.21, 0.68], "O43": [9.74, 0.03, 10.6], "O44": [4.05, 10.93, 3.03], "O45": [11.01, 4.68, 0.43], "O46": [9.0, 5.96, 2.1], "O47": [0.96, 7.36, 11.2], "O49": [2.57, 8.58, 6.83], "O50": [7.54, 11.13, 4.78], "O53": [3.87, 1.95, 6.62], "O54": [9.65, 7.37, 7.97], "O55": [-0.18, 10.68, 5.96], "O56": [5.81, 6.09, 11.78], "O57": [0.85, 1.09, 7.95], "O59": [7.07, 10.98, 7.37], "O60": [3.25, 7.72, 1.48], "O61": [5.61, 8.8, 2.12], "O62": [0.87, 0.13, 0.14], "O64": [0.03, 10.08, 8.54], "O65": [1.18, 2.12, 5.58], "O66": [5.0, 9.53, 7.76], "O67": [6.48, 6.57, 4.85], "O68": [2.05, 0.62, 3.41], "O70": [2.09, 4.61, 9.95], "O72": [10.48, 0.57, 4.95], "O74": [9.59, 6.85, 10.69], "O75": [2.42, 3.75, 3.24], "Ta76": [9.58, 7.87, 1.71], "Ta77": [10.35, 11.04, 0.9], "Ta79": [9.28, 0.28, 3.64], "Ta80": [5.74, 4.86, 10.18], "Ta81": [4.84, 5.61, 5.38], "Ta83": [10.54, 5.97, 6.82], "Ta84": [1.38, 9.4, 5.68], "Ta85": [11.12, 3.07, 1.69], "Ta93": [5.06, 7.88, 0.66], "Ta96": [1.63, -0.14, 9.13], "Ta97": [6.75, 9.34, 6.59], "Ta99": [2.78, 1.24, 5.15], "Ta100": [3.14, -0.04, 2.01], "Ta102": [8.12, 6.38, 3.94], "Ta104": [3.86, 7.9, 8.17], "Ga105": [5.5, 9.95, 3.47]}}, {"charge": "−1", "unpaired_electrons": 1, "carriers": "on or beside the defect", "formation_energy_in_r2scan_ev": 7.76, "correction_included_in_hse06_ev": 0.17, "bonds_of_the_added_Ga": "O at 1.79, O at 1.79, O at 1.79, O at 1.86 Å", "atoms_with_most_spin": [{"atom": "O61", "spin": 0.81, "from_the_added_atom_angstrom": 1.9, "bonds": "Ga at 1.86, Ta at 2.04 Å"}, {"atom": "O60", "spin": 0.16, "from_the_added_atom_angstrom": 3.5, "bonds": "Ta at 1.95, Ta at 1.96 Å"}], "other_minima": [{"uncorrected_energy_over_this_in_hse06_ev": -0.19, "unpaired_electrons": 1, "carriers": "some trapped elsewhere in the film"}, {"uncorrected_energy_over_this_in_hse06_ev": 0.62, "unpaired_electrons": 1}, {"uncorrected_energy_over_this_in_hse06_ev": 3.1, "unpaired_electrons": 1, "carriers": "some trapped elsewhere in the film"}], "unpaired_electrons_tried_in_either_method": [1], "starts": {"HSE06": 5, "r²SCAN": 18}, "largest_force_ev_per_angstrom": 0.026, "relaxed_positions_of_atoms_that_moved_over_0.15_angstrom": {"O1": [2.99, 5.85, 5.11], "O2": [9.34, 3.84, 9.52], "O3": [9.53, 6.27, 5.01], "O5": [1.52, 8.92, 3.89], "O6": [4.92, 4.6, 3.85], "O7": [8.5, 9.06, 6.19], "O10": [1.85, 9.96, 1.48], "O19": [1.65, 4.0, 1.14], "O20": [4.92, 6.18, 9.82], "O22": [9.21, 9.67, 0.92], "O23": [8.2, 2.11, 4.13], "O25": [8.3, 8.09, 3.15], "O26": [4.3, 1.68, 4.02], "O27": [9.98, -0.42, 7.74], "O30": [11.33, 1.64, 1.39], "O33": [-0.44, 8.38, 2.06], "O34": [6.01, 2.41, 2.31], "O35": [8.31, 12.66, 1.86], "O37": [1.77, 13.12, -0.93], "O38": [2.37, 7.0, 8.77], "O39": [6.85, 7.79, 7.93], "O41": [7.71, 4.48, 3.47], "O43": [9.68, 0.2, 10.36], "O44": [4.05, 10.75, 3.09], "O46": [8.88, 6.07, 1.98], "O47": [1.36, 7.17, 11.13], "O50": [7.03, 10.85, 3.79], "O51": [8.09, 1.54, 8.91], "O53": [3.81, 2.09, 6.55], "O57": [0.75, 0.94, 8.01], "O59": [7.04, 10.95, 7.22], "O60": [3.47, 7.76, 1.66], "O61": [5.56, 8.74, 2.09], "O62": [0.4, -0.26, 0.14], "O68": [2.02, 0.58, 3.41], "O69": [6.86, -0.85, 9.94], "O70": [1.96, 4.33, 9.54], "O71": [6.92, 2.48, 6.8], "O73": [8.8, 9.37, 8.99], "O74": [9.63, 7.0, 10.65], "Ta76": [9.48, 7.99, 1.63], "Ta77": [10.0, 11.5, 1.05], "Ta78": [1.07, 5.93, 9.65], "Ta79": [8.87, 0.36, 3.8], "Ta80": [5.86, 4.67, 10.45], "Ta87": [9.14, 4.95, 11.0], "Ta90": [1.57, 8.1, 1.96], "Ta94": [8.41, -0.25, 9.01], "Ta95": [7.81, 2.88, 2.44], "Ta96": [1.4, -0.27, 9.25], "Ta97": [6.63, 9.24, 6.66], "Ta98": [4.31, 3.14, 2.83], "Ta100": [3.2, -0.08, 2.08], "Ta102": [8.11, 6.28, 3.87], "Ga105": [5.54, 9.88, 3.55]}}, {"charge": "−2", "unpaired_electrons": 0, "lowest_of_the_charges_tried_at_fermi_levels": "above 1.28 eV and below 4.67 eV", "formation_energy_in_r2scan_ev": 8.02, "correction_included_in_hse06_ev": 0.42, "bonds_of_the_added_Ga": "O at 1.78, O at 1.81, O at 1.81, O at 1.82 Å", "unpaired_electrons_tried_in_either_method": [0], "starts": {"HSE06": 2, "r²SCAN": 11}, "largest_force_ev_per_angstrom": 0.02, "relaxed_positions_of_atoms_that_moved_over_0.15_angstrom": {"O1": [2.98, 5.88, 5.04], "O2": [9.32, 3.82, 9.51], "O3": [9.54, 6.24, 4.98], "O5": [1.56, 8.89, 3.9], "O7": [8.51, 9.07, 6.13], "O9": [0.3, 5.44, 5.68], "O10": [1.87, 9.96, 1.5], "O22": [9.15, 9.64, 0.86], "O23": [8.16, 2.09, 4.1], "O25": [8.27, 8.05, 3.13], "O26": [4.29, 1.73, 4.04], "O27": [9.98, -0.42, 7.68], "O29": [1.3, 6.4, 2.95], "O30": [11.29, 1.59, 1.43], "O32": [4.98, 4.36, 6.66], "O33": [-0.5, 8.45, 2.09], "O34": [5.97, 2.4, 2.27], "O35": [8.25, 12.61, 1.85], "O37": [1.72, 13.13, -0.92], "O38": [2.35, 7.0, 8.82], "O39": [6.88, 7.75, 7.81], "O41": [7.69, 4.45, 3.45], "O43": [9.69, 0.19, 10.32], "O44": [4.08, 10.8, 3.1], "O46": [8.91, 6.04, 1.98], "O47": [1.14, 7.24, 11.09], "O50": [7.0, 10.83, 3.9], "O51": [8.1, 1.52, 8.87], "O53": [3.78, 2.06, 6.58], "O56": [5.99, 6.06, 11.98], "O57": [0.73, 0.96, 8.0], "O59": [7.03, 10.93, 7.19], "O60": [3.28, 7.59, 1.53], "O61": [5.61, 8.8, 2.02], "O62": [0.37, -0.29, 0.13], "O68": [2.04, 0.58, 3.41], "O69": [6.87, -0.83, 9.93], "O70": [1.94, 4.36, 9.57], "O71": [6.9, 2.48, 6.79], "O72": [9.97, 0.57, 5.25], "O73": [8.8, 9.35, 8.92], "O74": [9.6, 6.97, 10.63], "Ta76": [9.44, 7.98, 1.61], "Ta77": [9.96, 11.46, 1.03], "Ta78": [1.01, 5.95, 9.66], "Ta79": [8.84, 0.33, 3.79], "Ta80": [5.81, 4.75, 10.42], "Ta87": [9.11, 4.92, 10.99], "Ta90": [1.51, 8.09, 1.93], "Ta93": [5.02, 7.74, 0.63], "Ta94": [8.41, -0.28, 8.97], "Ta95": [7.77, 2.86, 2.41], "Ta96": [1.37, -0.27, 9.23], "Ta97": [6.63, 9.23, 6.6], "Ta98": [4.28, 3.15, 2.81], "Ta100": [3.22, -0.09, 2.08], "Ta102": [8.11, 6.25, 3.85], "Ta103": [8.39, 3.17, 7.93], "Ga105": [5.56, 9.81, 3.48]}}, {"charge": "−3", "unpaired_electrons": 1, "carriers": "some trapped elsewhere in the film", "lowest_of_the_charges_tried_at_fermi_levels": "above 4.67 eV", "formation_energy_in_r2scan_ev": 11.8, "correction_included_in_hse06_ev": 0.69, "bonds_of_the_added_Ga": "O at 1.78, O at 1.81, O at 1.81, O at 1.82 Å", "atoms_with_most_spin": [{"atom": "Ta83", "spin": 0.33, "from_the_added_atom_angstrom": 7.0, "bonds": "O at 1.94, O at 1.95, O at 1.98, O at 1.99, O at 2.04, O at 2.12 Å"}, {"atom": "Ta78", "spin": 0.17, "from_the_added_atom_angstrom": 7.6, "bonds": "O at 1.84, O at 1.87, O at 1.91, O at 1.94, O at 2.10 Å"}], "unpaired_electrons_tried_in_either_method": [1], "starts": {"HSE06": 2, "r²SCAN": 18}, "largest_force_ev_per_angstrom": 0.052, "relaxed_positions_of_atoms_that_moved_over_0.15_angstrom": {"O1": [2.98, 5.87, 5.03], "O2": [9.33, 3.82, 9.51], "O3": [9.51, 6.22, 4.97], "O5": [1.57, 8.87, 3.9], "O7": [8.52, 9.09, 6.14], "O9": [0.31, 5.4, 5.66], "O10": [1.88, 9.95, 1.5], "O20": [4.94, 6.22, 9.78], "O22": [9.17, 9.66, 0.88], "O23": [8.18, 2.1, 4.09], "O25": [8.28, 8.07, 3.13], "O26": [4.3, 1.72, 4.03], "O27": [9.99, -0.42, 7.7], "O29": [1.29, 6.38, 2.95], "O30": [11.31, 1.62, 1.37], "O33": [-0.5, 8.45, 2.1], "O34": [5.98, 2.39, 2.26], "O35": [8.27, 12.62, 1.83], "O37": [1.74, 13.13, -0.92], "O38": [2.38, 7.01, 8.81], "O39": [6.88, 7.75, 7.81], "O41": [7.67, 4.45, 3.43], "O43": [9.72, 0.19, 10.31], "O44": [4.09, 10.79, 3.1], "O46": [8.91, 6.04, 1.97], "O47": [1.15, 7.26, 11.1], "O50": [7.02, 10.84, 3.85], "O51": [8.09, 1.54, 8.9], "O53": [3.78, 2.08, 6.57], "O56": [6.0, 6.05, 11.98], "O57": [0.75, 0.96, 8.0], "O59": [7.05, 10.96, 7.19], "O60": [3.3, 7.58, 1.53], "O61": [5.62, 8.79, 2.02], "O62": [0.4, -0.29, 0.14], "O68": [2.04, 0.58, 3.4], "O69": [6.88, -0.81, 9.94], "O70": [1.95, 4.33, 9.55], "O71": [6.9, 2.45, 6.78], "O72": [9.95, 0.55, 5.27], "O73": [8.8, 9.36, 8.93], "O74": [9.61, 6.98, 10.62], "Ta76": [9.45, 7.98, 1.61], "Ta77": [9.99, 11.47, 1.02], "Ta78": [1.04, 5.95, 9.66], "Ta79": [8.86, 0.34, 3.78], "Ta87": [9.12, 4.92, 10.98], "Ta90": [1.52, 8.08, 1.94], "Ta93": [5.03, 7.73, 0.63], "Ta94": [8.42, -0.25, 8.97], "Ta95": [7.78, 2.86, 2.4], "Ta96": [1.39, -0.26, 9.24], "Ta97": [6.64, 9.25, 6.61], "Ta98": [4.29, 3.14, 2.8], "Ta100": [3.22, -0.09, 2.08], "Ta102": [8.1, 6.25, 3.84], "Ta103": [8.39, 3.19, 7.91], "Ga105": [5.58, 9.82, 3.47]}}, {"charge": "−4", "unpaired_electrons": 0, "carriers": "on or beside the defect", "formation_energy_in_r2scan_ev": 15.77, "correction_included_in_hse06_ev": 1.18, "bonds_of_the_added_Ga": "O at 1.87, O at 1.98, O at 2.00, Ta at 2.81 Å", "other_minima": [{"uncorrected_energy_over_this_in_hse06_ev": 0.14, "unpaired_electrons": 2, "carriers": "some trapped elsewhere in the film"}], "unpaired_electrons_tried_in_either_method": [0, 2], "starts": {"HSE06": 2, "r²SCAN": 34}, "largest_force_ev_per_angstrom": 0.042, "relaxed_positions_of_atoms_that_moved_over_0.15_angstrom": {"O1": [3.0, 5.92, 5.04], "O2": [9.35, 3.8, 9.53], "O3": [9.55, 6.26, 5.01], "O4": [4.08, 11.31, 10.96], "O5": [1.5, 8.9, 3.88], "O8": [9.64, 10.84, 3.07], "O9": [0.32, 5.49, 5.69], "O10": [1.96, 9.96, 1.5], "O12": [9.42, 3.42, 1.49], "O13": [-0.17, 4.3, 3.33], "O17": [4.53, 8.8, 9.75], "O18": [5.74, 9.12, 4.9], "O22": [9.17, 9.64, 0.87], "O23": [7.82, 1.95, 4.17], "O25": [8.23, 7.98, 3.07], "O26": [4.32, 1.87, 4.1], "O27": [9.9, -0.4, 7.75], "O29": [1.36, 6.46, 2.92], "O30": [11.3, 1.53, 1.79], "O33": [-0.51, 8.49, 2.09], "O34": [5.95, 2.45, 2.2], "O35": [8.23, 12.57, 2.02], "O37": [1.69, 13.17, -0.89], "O38": [2.38, 7.09, 8.88], "O41": [7.82, 4.36, 3.5], "O42": [7.28, 4.06, 0.73], "O43": [9.78, 0.34, 10.57], "O44": [4.31, 10.95, 2.92], "O46": [9.03, 5.97, 2.02], "O47": [1.03, 7.33, 11.07], "O49": [2.31, 8.63, 6.72], "O50": [7.22, 11.16, 5.5], "O51": [8.23, 1.42, 8.86], "O53": [3.82, 2.04, 6.59], "O56": [6.02, 6.08, 11.97], "O57": [0.75, 0.89, 8.04], "O58": [3.09, -1.02, 9.0], "O59": [6.66, 10.72, 8.02], "O60": [3.23, 7.58, 1.33], "O61": [5.51, 8.79, 2.01], "O62": [0.37, -0.27, 0.25], "O65": [1.06, 1.97, 5.61], "O66": [4.67, 9.76, 7.42], "O68": [2.21, 0.57, 3.38], "O69": [6.95, -0.57, 10.45], "O71": [6.94, 2.48, 6.82], "O72": [10.06, 0.7, 5.19], "O74": [9.59, 6.93, 10.66], "O75": [2.48, 3.64, 3.72], "Ta76": [9.44, 7.96, 1.58], "Ta77": [9.98, 11.43, 1.3], "Ta79": [8.59, 0.24, 4.06], "Ta80": [5.84, 4.75, 10.42], "Ta87": [9.13, 4.93, 11.01], "Ta89": [5.3, -0.77, 9.36], "Ta90": [1.52, 8.15, 1.88], "Ta93": [5.06, 7.76, 0.61], "Ta94": [8.49, -0.35, 9.37], "Ta95": [7.76, 2.77, 2.43], "Ta96": [1.41, -0.29, 9.33], "Ta100": [3.4, -0.06, 1.93], "Ta102": [8.15, 6.2, 3.84], "Ta103": [8.44, 3.08, 7.99], "Ga105": [6.08, 10.12, 3.21]}}]}